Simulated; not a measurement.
{"formula": "YSc3Zn4", "space_group": "P4/mmm", "property": "magnetic ground state among collinear orders", "method": {"name": "r²SCAN", "program": "dft", "known_error": "On metals with no moment on V to Ni or in an f shell in our tests, it told rightly whether a magnet has a net moment or is an antiferromagnet in 4 of 7, gave moments to 7 of 18 that have no magnetic order, and made weak magnets' moments several times too large. Its competing phases and elements may have used any of our builds. Put on one zero, their energies agreed within 0.13 meV per atom in nine of ten, but about one magnetic run in fifty ended in another state."}, "values": {"magnetic_order": "none", "kind_of_order_is_decided_in_this_method": true, "net_moment_μB_per_formula_unit": 0.0}, "structure": {"cell": {"a": 4.794, "c": 6.795}, "sites": [["Y", "1a", 0, 0, 0], ["Sc", "1b", 0, 0, 0.5], ["Sc", "1c", 0.5, 0.5, 0], ["Sc", "1d", 0.5, 0.5, 0.5], ["Zn", "4i", 0, 0.5, 0.2669]], "relaxed_in": "r²SCAN", "starting_structure": "a calculated one from the Alexandria database"}, "ground_state": {"method": "r²SCAN", "program": "dft", "energy_above_hull_meV_per_atom": 14}, "notes_on_the_results": {"notes": ["No lower state came from starting with parallel or opposed spins."]}}